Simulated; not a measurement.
{"formula": "K2SrNi(NO2)6", "space_group": "Fm-3", "property": "Bader charges", "method": {"name": "r²SCAN+U (U = 2.4 eV on Ni), with Bader's analysis of the density", "program": "our DFT code", "known_error": "In our tests on over 100 crystals, our DFT code's and VASP's mean charges of an element differed by 0.01 e in the median, and by about 0.3 e at most, in perchlorates, where our DFT code's match a calculation with all the electrons."}, "notes": ["A Bader charge is not an oxidation state: in a salt it's usually smaller, and in an alloy it also counts how the atoms share the space.", "Our own script averages the atoms' charges, and gives any maximum of the density on a bond between two like atoms of a non-metal or metalloid to those atoms.", "The remaining notes are on the crystal's structure and ground state.", "In our tests on oxides of divalent Mn or Ni, the gap in r²SCAN with a U was mostly too narrow, by up to 1.8 eV.", "r²SCAN+U can choose the wrong magnetic order, or give one to a crystal that really has none."], "caution": "The crystal's structure or ground state is in some doubt; see the notes after the results.", "values": {"mean_charges_e": {"K": 0.92, "Sr": 1.67, "Ni": 1.21, "N": 0.45, "O": -0.62}, "mean_basin_volumes_Å3": {"K": 20.3, "Sr": 15.9, "Ni": 9.2, "N": 7.8, "O": 14.6}}, "structure": {"cell": {"a": 10.48}, "sites": [["K", "8c", 0.25, 0.25, 0.25], ["Sr", "4a", 0, 0, 0], ["Ni", "4b", 0.5, 0.5, 0.5], ["N", "24e", 0.3014, 0, 0], ["O", "48h", 0, 0.1015, 0.2394]], "relaxed_in": "r²SCAN+U (U = 2.4 eV on Ni)", "starting_structure": "a measured one from the Crystallography Open Database"}, "ground_state": {"method": "r²SCAN+U", "program": "our DFT code", "energy_above_hull_meV_per_atom": 111, "magnetic_order": "ferromagnetic", "kind_of_order_is_decided_in_this_method": false}, "notes_on_the_results": {"notes": ["The remaining notes are on the crystal's structure and ground state.", "The magnetic order is undecided, since the lowest states are too close to rank with confidence. The spins lie 7.4 Å or more apart and hardly couple, so they would be paramagnetic at all but the lowest temperatures.", "The gap depends on the order: in r²SCAN+U and on the same k-points, another state, with opposed spins and no net moment, has a gap that is 0.06 eV wider."]}, "run_times": {"this_property": ["Our DFT code, r²SCAN+U single point with Bader charges (22 atoms, 128 k-points, spin-polarised): 48 s on 4 vCPUs (Intel Xeon)."]}}